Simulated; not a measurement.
{"formula": "Ag2AuF3", "space_group": "C2/m", "property": "Mössbauer parameters", "of": {"nucleus": "197Au"}, "method": {"name": "r²SCAN", "program": "dft", "known_error": "Those of linear gold(I) were 11 to 38% too small, and those of square-planar gold(III) up to 1.9 mm/s off, most of all where the measured one is near zero. These runs use the DFT code's usual PAW data, as the ground state did."}, "notes": ["The hyperfine field rests on the calculated magnetic order, leaves out its orbital and dipolar parts, which can be as large, and isn't given as a value. It has hardly been tested at this nucleus, and may be several times off.", "Spin–orbit coupling is left out, which can move the gradients at and beside Au. In our tests it moved some heavy elements' by next to nothing, and Bi's in Bi₂Se₃ by over half.", "The gradients are those of the magnetic state, whose order, uneven filling of the orbitals or slight distortion can give a site a gradient or an asymmetry that the structure's symmetry forbids.", "The remaining notes are on the crystal's structure and ground state.", "Without a U, r²SCAN can turn an insulating oxide or halide with moments into a metal.", "r²SCAN can give a metal moments that are too large, or that the real one lacks, and can choose the wrong order."], "caution": "The crystal's structure or ground state is in some doubt; see the notes after the results.", "values": {"sites": {"Au": {"isomer_shift_mm_per_s": null, "quadrupole_splitting_mm_per_s": -2.99, "Vzz_1e21_V_per_m2": -28.0, "asymmetry": 0.16, "Vzz_axis": "towards a neighbouring F", "contact_hyperfine_field_T": null}}}, "structure": {"cell": {"a": 13.009, "b": 3.242, "c": 9.466, "beta": 112.79}, "sites": [["Ag", "4i", 0.0162, 0, 0.3099], ["Ag", "4i", 0.3323, 0, 0.905], ["Au", "4i", 0.3909, 0, 0.4293], ["F", "4i", 0.1688, 0, 0.9031], ["F", "4i", 0.2157, 0, 0.3034], ["F", "4i", 0.4779, 0, 0.8565]], "relaxed_in": "r²SCAN", "starting_structure": "a calculated one from the Alexandria database"}, "ground_state": {"method": "r²SCAN", "program": "dft", "energy_above_hull_meV_per_atom": 78, "magnetic_order": "ferromagnetic", "kind_of_order_is_decided_in_this_method": false}, "notes_on_the_results": {"notes": ["The parameters are for atoms at rest. Velocities are for the γ ray of 77.3 keV. The splitting has the sign of eQVzz, for the ground level's tabulated quadrupole moment Q of +547 mb (Stone, IAEA, INDC(NDS)-0833, 2021).", "At Au the isomer shift comes out as −0.57 mm/s.", "At Au the calculation gives a contact hyperfine field of −3.7 T, counted as positive along the crystal's net spin moment.", "By Löwdin's projections in the DFT code, Au's d orbitals hold 9.72 electrons, and dxy + dx²−y² − (dxz + dyz)/2 − dz² is +0.16, with z along the axis of Vzz. These counts move charge from anions to cations, so they compare only between sites with like neighbours, and to about 0.03 electron. A positive imbalance makes Vzz more positive, but uneven p orbitals, which aren't counted, often outweigh it.", "The isomer shift is against a source in Pt, from the density at the nucleus by a straight line that is fitted to the measured shifts of 12 sites. It misses those by nearly a fifth of their range, so the shift isn't given as a value.", "The remaining notes are on the crystal's structure and ground state.", "The magnetic order is undecided, since the lowest states are too close to rank with confidence.", "Spin–orbit coupling takes the ground state's density of states at the Fermi level from 0.23 to 0.29 per eV per atom."]}, "run_times": {"this_property": ["r²SCAN single point with electric field gradients (12 atoms, 1,152 k-points, spin-polarised): 2.3 min on 16 vCPUs (Intel Xeon).", "r²SCAN single point with electric field gradients on a coarser k-mesh as a check (12 atoms, 525 k-points, spin-polarised): 63 s on 16 vCPUs (Intel Xeon).", "r²SCAN single point (12 atoms, 588 k-points, spin-polarised): 50 s on 16 vCPUs (AMD EPYC).", "Together these used 66 vCPU-minutes."]}}